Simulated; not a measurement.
{"formula": "Pd5As", "space_group": "C2/m", "property": "orbital make-up of the electronic states", "method": {"name": "r²SCAN, with Löwdin's projections of the states", "program": "our DFT code", "known_error": "In our tests on 61 crystals, our DFT code and VASP agreed within 0.05 eV on a centre and 1 point on a share nine times in ten, but another choice of orbitals often changes a share by 10 to 60% of itself, and typically moves a centre by 0.1 eV, or by 0.3 for an early metal's d and 0.7 for a metal's p."}, "notes": ["Our DFT code projects the states on free atoms' orbitals, made orthogonal by Löwdin's method, and our own script averages over energy, so counts and shares are approximate.", "A shell's centre is the mean energy of the middle 80% of its filled states, over all its element's atoms, and its marks are the means around their 10% and 90% points. Its count includes its share of the bonds, so a formally empty shell has one too.", "Energies are from the Fermi level, and states are counted down to −12 eV, or −17 for As 4s and As 4p. A shell may have gaps between its marks, so its centre is a mean and needn't be a level. Weight in a distant band can pull a mark far out, and the centre too.", "Densities of states are of both spins, and are converged to about 5%, except beside narrow peaks and in dips. Those at the Fermi level are averaged over about 0.1 eV, so beside a steep edge they take in its tail.", "The rest of the states lies in shells that aren't named, such as most elements' outer s, or in no orbital, as between the atoms. Most metals' empty p shells aren't projected on, so their neighbours' counts and shares take in part of that weight.", "The remaining notes are on the crystal's structure and ground state.", "A measured crystal that otherwise matches it is reported with a distortion to a lower symmetry, which the calculated one lacks."], "structure": {"cell": {"a": 5.556, "b": 7.755, "c": 8.515, "beta": 98.83}, "sites": [["Pd", "4g", 0, 0.1832, 0], ["Pd", "4i", 0.2568, 0, 0.5065], ["Pd", "4i", 0.3572, 0, 0.8522], ["Pd", "8j", 0.0372, 0.239, 0.6743], ["As", "4i", 0.2274, 0, 0.2137]], "relaxed_in": "r²SCAN", "starting_structure": "a calculated one from the Materials Project"}, "values": {"filled_shells": {"Pd 4d": {"electrons_per_atom": 9.3, "centre_eV": -2.68, "lower_mark_eV": -4.8, "upper_mark_eV": -0.8}, "As 4s": {"electrons_per_atom": 1.6, "centre_eV": -12.18, "lower_mark_eV": -12.8, "upper_mark_eV": -4.8}, "As 4p": {"electrons_per_atom": 3.3, "centre_eV": -5.15, "lower_mark_eV": -6.5, "upper_mark_eV": -1.5}}, "states_at_the_fermi_level_per_eV_per_atom": 0.49, "mean_states_per_eV_per_atom_in_ranges_from_the_fermi_level": {"−1.5 to 0 eV": 1.34, "−0.3 to 0 eV": 0.59, "0 to 0.3 eV": 0.43, "0 to 1.5 eV": 0.38}, "shares_at_the_fermi_level_percent": {"Pd 4d": 72, "As 4p": 13, "As 4s": 3, "the rest": 12}, "states_at_the_fermi_level_per_eV_per_atom_of_its_element": {"Pd 4d": 0.43, "As 4s": 0.085, "As 4p": 0.4}}, "ground_state": {"method": "r²SCAN", "program": "our DFT code", "energy_above_hull_meV_per_atom": 0, "magnetic_order": "none"}, "notes_on_the_results": {"notes": ["Within 1.5 eV of the Fermi level the density of states, per eV and atom and averaged over about 0.1 eV, is highest (1.80) at −1.30 eV. Within 1.5 eV of the Fermi level it is lowest (0.29) at the upper end of that range."]}, "run_times": {"this_property": ["Our DFT code, r²SCAN single point with density of states (12 atoms, 320 k-points, 1,800-point k-mesh for the density of states): 54 s on 16 vCPUs (AMD EPYC)."]}}